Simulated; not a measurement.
{"formula": "Cu3GeSe2S2", "space_group": "C2", "property": "orbital make-up of the electronic states", "method": {"name": "r²SCAN, with Löwdin's projections of the states", "program": "our DFT code", "known_error": "In our tests on 61 crystals, our DFT code and VASP agreed within 0.05 eV on a centre and 1 point on a share nine times in ten, but another choice of orbitals often changes a share by 10 to 60% of itself, and typically moves a centre by 0.1 eV, or by 0.3 for an early metal's d and 0.7 for a metal's p."}, "notes": ["Our DFT code projects the states on free atoms' orbitals, made orthogonal by Löwdin's method, and our own script averages over energy, so counts and shares are approximate.", "A shell's centre is the mean energy of the middle 80% of its filled states, over all its element's atoms, and its marks are the means around their 10% and 90% points. Its count includes its share of the bonds, so a formally empty shell has one too.", "Energies are from the Fermi level, and states are counted down to −12 eV, or −17 for Ge 4s, Ge 4p, Se 4p and S 3p. A shell may have gaps between its marks, so its centre is a mean and needn't be a level. Weight in a distant band can pull a mark far out, and the centre too.", "Densities of states are of both spins, and are converged to about 5%, except beside narrow peaks and in dips. Those at the Fermi level are averaged over about 0.1 eV, so beside a steep edge they take in its tail.", "The rest of the states lies in shells that aren't named, such as most elements' outer s, or in no orbital, as between the atoms. Most metals' empty p shells aren't projected on, so their neighbours' counts and shares take in part of that weight.", "These states are calculated without spin–orbit coupling, which would split Se 4p."], "structure": {"cell": {"a": 12.03, "b": 5.366, "c": 5.38, "beta": 116.36}, "sites": [["Cu", "2a", 0, 0, 0], ["Cu", "4c", 0.25, 0.0214, 0.7228], ["Ge", "2b", 0, 0.5313, 0.5], ["Se", "4c", 0.1286, 0.2697, 0.88], ["S", "4c", 0.1237, 0.7695, 0.3757]], "relaxed_in": "r²SCAN", "starting_structure": "a calculated one from the Open Quantum Materials Database"}, "values": {"filled_shells": {"Cu 3d": {"electrons_per_atom": 9.7, "centre_eV": -2.2, "lower_mark_eV": -4.0, "upper_mark_eV": -0.9}, "Ge 4s": {"electrons_per_atom": 1.3, "centre_eV": -10.08, "lower_mark_eV": -14.9, "upper_mark_eV": -5.1}, "Ge 4p": {"electrons_per_atom": 2.2, "centre_eV": null, "lower_mark_eV": null, "upper_mark_eV": -1.7}, "Se 4p": {"electrons_per_atom": 4.7, "centre_eV": -3.5, "lower_mark_eV": -5.9, "upper_mark_eV": -0.6}, "S 3p": {"electrons_per_atom": 4.7, "centre_eV": -4.12, "lower_mark_eV": -6.3, "upper_mark_eV": -0.8}}, "states_at_the_fermi_level_per_eV_per_atom": 0.56, "mean_states_per_eV_per_atom_in_ranges_from_the_fermi_level": {"−1.5 to 0 eV": 0.91, "−0.3 to 0 eV": 0.72, "0 to 0.3 eV": 0.35, "0 to 1.5 eV": 0.091}, "shares_at_the_fermi_level_percent": {"Cu 3d": 42, "Se 4p": 31, "S 3p": 22, "Ge 4p": 1, "the rest": 4}, "states_at_the_fermi_level_per_eV_per_atom_of_its_element": {"Cu 3d": 0.64, "Ge 4s": 0.011, "Ge 4p": 0.044, "Se 4p": 0.69, "S 3p": 0.5}}, "ground_state": {"method": "r²SCAN", "program": "our DFT code", "energy_above_hull_meV_per_atom": 4, "magnetic_order": "none"}, "notes_on_the_results": {"notes": ["Part of Ge 4p lies far down, among the s bands, which pull its lower mark down to −13.8 eV, and can pull its centre too, which comes out at −6.35 eV, so neither is given as a value.", "Within 1.5 eV of the Fermi level the density of states, per eV and atom and averaged over about 0.1 eV, is highest (1.62) at the lower end of that range. Unaveraged, it is under 0.002, as in a gap or a very light band, from about +0.53 to +1.23 eV."]}, "run_times": {"this_property": ["Our DFT code, r²SCAN single point with density of states (8 atoms, 8×8×8 k-mesh, 14×14×14 k-mesh for the density of states): 70 s on 16 vCPUs (AMD EPYC)."]}}